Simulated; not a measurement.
{"formula": "CaSn2Sb", "space_group": "P4/mmm", "property": "Mössbauer parameters", "of": {"nucleus": "121Sb"}, "method": {"name": "r²SCAN+rVV10", "program": "dft", "known_error": "In our tests its isomer shifts missed 16 measured ones by 0.5 mm/s on average, and its quadrupole couplings missed 83 measured ones of various elements, three of them Sb's, by 10% in the median."}, "notes": ["The parameters are for atoms at rest. Velocities are for the γ ray of 37.13 keV. The coupling is eQVzz, for the ground level's tabulated quadrupole moment Q of −543 mb (Stone, IAEA, INDC(NDS)-0833, 2021).", "The isomer shift is against InSb, from the density at the nucleus by a straight line that is fitted to the measured shifts of 16 sites. In our tests that line put InSb itself at +0.47 mm/s, and not at zero. How well it ranks similar crystals hasn't been tested.", "Spin–orbit coupling is left out, which can move the gradients at and beside Sn and Sb. In our tests it moved some heavy elements' by next to nothing, and Bi's in Bi₂Se₃ by over half."], "structure": {"cell": {"a": 4.576, "c": 5.1}, "sites": [["Ca", "1a", 0, 0, 0], ["Sn", "2e", 0, 0.5, 0.5], ["Sb", "1c", 0.5, 0.5, 0]], "relaxed_in": "r²SCAN+rVV10", "starting_structure": "a calculated one from the Alexandria database"}, "values": {"sites": {"Sb": {"isomer_shift_mm_per_s": -1.85, "quadrupole_coupling_mm_per_s": -11.98, "Vzz_1e21_V_per_m2": 27.3, "asymmetry": 0, "Vzz_axis": "along c"}}}, "ground_state": {"method": "r²SCAN+rVV10", "program": "dft", "energy_above_hull_meV_per_atom": 123, "magnetic_order": "none"}, "notes_on_the_results": {"notes": ["By Löwdin's projections, Sb's valence shell holds 1.70 s and 3.43 p electrons, of which the p orbital along the axis of Vzz holds 0.95 electrons, and the two across it 1.24 each on average. These counts move charge from anions to cations, so they compare only between sites with like neighbours, and to about 0.03 electron. In our tests such counts followed large changes of a gradient, but not always those of about 10%. In a few test crystals an s electron was worth about −19 mm/s of shift, and a p electron +1."]}, "run_times": {"this_property": ["r²SCAN+rVV10 single point with electric field gradients, 2 runs (4 atoms): 9 s (3,564 k-points) and 15 s (9,248 k-points) on 16 vCPUs (AMD EPYC).", "r²SCAN+rVV10 single point (4 atoms, 2,016 k-points): 17 s on 4 vCPUs (AMD EPYC).", "Together these used 7.5 vCPU-minutes."]}}